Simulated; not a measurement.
{"formula": "Sc3Sn7", "space_group": "Cmmm", "property": "relaxed structure and formation energy", "method": {"name": "r²SCAN", "program": "dft", "known_error": "On alloys and other crystals with few anions or none in our tests, it missed measured formation enthalpies by 0.05 eV per atom and volumes by 1.5% on average. Its competing phases and elements may have used any of our builds. Put on one zero, their energies agreed within 0.13 meV per atom in nine of ten, but about one magnetic run in fifty ended in another state."}, "notes": ["A learned potential took the relaxation's first steps, and DFT finished it. No distortion of lower symmetry was looked for, except any that an order of spins or orbitals brings, so the crystal may be unstable against one.", "The values with spin–orbit coupling rest on a further run, with no atom moved. All the others leave it out.", "The hull is built from a list of measured and predicted phases of these elements, in the same method. Most of those were relaxed by a learned potential and then loosely by DFT, which in a few left the potential's cell as it was.", "In our tests the cohesive energies of 22 transition metals missed by 0.4 eV per atom on average, and a compound carries its elements' errors in proportion.", "The states at the Fermi level are averaged over about 0.1 eV.", "A label such as Sc1 counts that element's sites, in the structure's order.", "The formation energy is relative to hcp Sc (ferromagnetic in r²SCAN, unlike the real metal; the moments lower that metal by about 40 meV per Sc atom) and grey Sn.", "Our list of phases has no other structure of this formula, so none was compared.", "r²SCAN puts grey tin, the reference for Sn, about 0.1 eV per atom too far below white tin, the metal (against the real difference in Mehl et al., arXiv:2010.07168). So a metal's formation energy can be about 0.1 eV too high for each Sn atom, as our fit to measured intermetallics also finds, with a wide scatter. That changes its energy above the hull only where elemental Sn is a competing phase."], "values": {"formation_energy_eV_per_atom": -0.382, "energy_above_hull_meV_per_atom": 44, "cohesive_energy_eV_per_atom": 3.87, "band_gap_eV": 0.0, "states_at_fermi_level_per_eV_per_atom": 0.36, "unenhanced_sommerfeld_coefficient_mJ_per_K2_per_mol_of_atoms": 0.84, "density_g_per_cm3": 6.76, "volume_Å3_per_atom": 23.74, "magnetic_order": "none", "formation_energy_with_spin_orbit_eV_per_atom": -0.382, "band_gap_with_spin_orbit_eV": 0.0, "states_at_fermi_level_with_spin_orbit_per_eV_per_atom": 0.35, "dimensions_of_bonding": 3, "is_polar": false, "nearest_neighbours_Å": {"Sn–Sn": 2.94, "Sc–Sn": 3.04}, "neighbours": {"Sc1": "12 Sn (4 at 3.04 and 8 at 3.31 Å) [cuboctahedron]", "Sc2": "10 Sn (4 at 3.09, 4 at 3.18 and 2 at 3.34 Å)", "Sn1": "4 Sc at 3.04 Å and 8 Sn at 3.31 Å [cuboctahedron]", "Sn2": "6 Sn (2 at 2.94 and 4 at 3.61 Å) and 6 Sc (4 at 3.09 and 2 at 3.34 Å) [distorted cuboctahedron]", "Sn3": "8 Sn (4 at 3.04, 2 at 3.31 and 2 at 3.61 Å) and 4 Sc (2 at 3.18 and 2 at 3.31 Å) [distorted cuboctahedron]", "Sn4": "8 Sn (4 at 3.04, 2 at 3.31 and 2 at 3.61 Å) and 4 Sc (2 at 3.18 and 2 at 3.31 Å) [distorted cuboctahedron]"}, "shortest_distances_of_other_pairs_Å": {"Sc–Sc": 3.79}, "lowest_mixture_of_other_formulas": [{"formula": "ScSn2", "space_group": "I4_1/amd", "share_of_atoms": 0.9, "formation_energy_eV_per_atom": -0.473, "structure_is_from": "the Materials Project"}, {"formula": "Sn", "share_of_atoms": 0.1}], "energy_above_that_mixture_meV_per_atom": 44}, "structure": {"cell": {"a": 4.297, "b": 25.705, "c": 4.299}, "sites": [["Sc", "2a", 0, 0, 0], ["Sc", "4j", 0, 0.3106, 0.5], ["Sn", "2c", 0.5, 0, 0.5], ["Sn", "4i", 0, 0.211, 0], ["Sn", "4i", 0, 0.4019, 0], ["Sn", "4j", 0, 0.098, 0.5]], "relaxed_in": "r²SCAN", "before_relaxation": {"source": "a calculated one, made by putting other elements into a structure from the Materials Project or the Crystallography Open Database and relaxing it with the learned potential PET-OMat", "space_group": "Cmmm", "cell": {"a": 4.29, "b": 26.041, "c": 4.329}, "sites": [["Sc", "2a", 0, 0, 0], ["Sc", "4j", 0, 0.3081, 0.5], ["Sn", "2c", 0.5, 0, 0.5], ["Sn", "4i", 0, 0.2102, 0], ["Sn", "4i", 0, 0.4003, 0], ["Sn", "4j", 0, 0.098, 0.5]]}}, "notes_on_the_results": {"notes": ["The relaxed crystal is itself among the listed phases, one from OQMD.", "No lower state came from starting with parallel spins."]}, "run_times": {"relaxation_and_ground_state": ["r²SCAN single point, 5 runs (10 atoms): from 12 s (160 k-points, light settings) to 52 s (480 k-points) on 4 vCPUs, summing to 1.9 min.", "r²SCAN relaxation (10 atoms, 243 k-points, 5 steps): 26 s on 4 vCPUs (Intel Xeon 6975P-C).", "r²SCAN single point with band energies (10 atoms, 243 k-points, bands at 198 k-points): 32 s on 4 vCPUs (AMD EPYC).", "r²SCAN single point with density of states (10 atoms, 100 k-points, 800-point k-mesh for the density of states): 51 s on 4 vCPUs (Intel Xeon Platinum 8375C).", "r²SCAN+SOC single point with density of states (10 atoms, 100 k-points, 800-point k-mesh for the density of states): 58 s on 4 vCPUs (AMD EPYC 9R45).", "Together these used 19 vCPU-minutes."]}}